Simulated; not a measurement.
{"formula": "Ru7IrO16", "space_group": "Immm", "property": "vacancy", "of": {"defect": "O vacancy", "site": ["O", "8l", 0, 0.1943, 0.3746], "charge": 0}, "method": {"name": "r²SCAN supercell, relaxed in a fixed cell", "program": "dft", "known_error": "In 25 pure metals the vacancy's energy was 0.3 eV from the measured one on average and up to 1.1 eV off, and O's in twelve oxides 0.8 eV and up to 1.9; no alloy or metallic compound was checked, and of magnetic compounds only two oxides, whose O vacancies were 0.3 and 0.9 eV too high."}, "notes": ["Those differ slightly, which adds to the error of any difference between the runs, and can by itself fail a check.", "It is in a ferrimagnetic supercell of 96 atoms that repeats every 9.0 Å.", "In the compound the chemical potential of O is at most its element's, and wherever it is lower, the vacancy costs less by as much.", "An element's sites are numbered in the order in which the structure lists them.", "The values leave out spin–orbit coupling.", "The remaining notes are on the crystal's structure and ground state.", "Without a U, r²SCAN can turn an insulating oxide or halide with moments into a metal.", "The magnetic orders were compared without spin–orbit coupling, which is strong on Ru, and can change which is lowest.", "r²SCAN can give a metal moments that are too large, or that the real one lacks, and can choose the wrong order."], "structure": {"cell": {"a": 6.351, "b": 6.353, "c": 12.48}, "sites": [["Ru", "2a", 0, 0, 0], ["Ru", "4i", 0, 0, 0.2495], ["Ru", "4j", 0.5, 0, 0.1246], ["Ru", "4j", 0.5, 0, 0.3746], ["Ir", "2c", 0.5, 0.5, 0], ["O", "4e", 0.3042, 0, 0], ["O", "4f", 0.1944, 0.5, 0], ["O", "8l", 0, 0.1956, 0.1251], ["O", "8l", 0, 0.1943, 0.3746], ["O", "8m", 0.3055, 0, 0.2497]], "relaxed_in": "r²SCAN", "starting_structure": "an ordered model of a disordered alloy, made by putting other elements into a structure from the Materials Project or the Crystallography Open Database and relaxing it with the learned potential PET-OMat"}, "values": {"formation_energy_with_its_atom_put_in_its_element_eV": 3.95, "the_same_with_no_atom_moved_eV": 4.14, "element_as": "O₂ molecules", "change_of_net_moment_muB": -0.1}, "ground_state": {"method": "r²SCAN", "program": "dft", "energy_above_hull_meV_per_atom": 0, "magnetic_order": "ferrimagnetic"}, "notes_on_the_results": {"notes": ["Of the sites that DFT relaxed, the cheapest is O4.", "Relaxing moves the nearest atoms: 2 Ru by 0.04 Å inwards on average; 1 Ir by 0.11 Å inwards.", "A learned potential (PET-OMat) gave DFT its first guesses, and found no other low minimum by pushing the atoms around this vacancy. Also relaxed: O3, 0.01 eV higher (its largest move is Ru's 0.08 Å); O5, 0.02 eV higher (its largest move is Ru's 0.07 Å); O1, 0.06 eV higher (its largest move is Ru's 0.08 Å); O2, 0.07 eV higher."]}, "run_times": {"this_property": ["The learned potential PET-OMat, relaxations of a supercell with a vacancy (95 atoms, 5 defect positions): 2.6 min on 16 vCPUs (AMD EPYC).", "r²SCAN relaxation in a fixed cell, 6 runs (3×3×3 k-mesh, spin-polarised): from 4.5 min (96 atoms, 5 steps) to 6.9 min (95 atoms, 7 steps) on 16 vCPUs (AMD EPYC), summing to 35 min.", "r²SCAN single point, 2 runs (24 atoms, spin-polarised): 22 s (108 k-points) and 73 s (600 k-points) on 4 vCPUs (AMD EPYC).", "r²SCAN single point, 6 runs (95 atoms, spin-polarised): from 2.3 min (3×3×3 k-mesh) to 11 min (150 k-points) on 16 vCPUs (AMD EPYC), summing to 25 min.", "r²SCAN single point, 3 runs (95 atoms, 150 k-points, spin-polarised): 8.8 to 12 min each on 32 vCPUs (AMD EPYC), summing to 30 min.", "r²SCAN single point (95 atoms, 150 k-points, spin-polarised): 78 min on 16 vCPUs (AMD EPYC).", "Together these used 54 vCPU-hours.", "Its runs, timed or not, include those on the perfect crystal, but not any shared ones behind its element's energy."]}}